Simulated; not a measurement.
{"formula": "Ni2Mn3W(PO4)6", "space_group": "P1", "property": "relaxed structure and formation energy", "method": {"name": "r²SCAN+U (U = 2.4 eV on Ni, 1.7 eV on Mn and 3 eV on W)", "program": "dft", "known_error": "On oxides and halides with a U in our tests, it missed measured formation enthalpies by 0.03 eV per atom and volumes by 1% on average. Its competing phases and elements may have used any of our builds. Put on one zero, their energies agreed within 0.13 meV per atom in nine of ten, but about one magnetic run in fifty ended in another state."}, "notes": ["A learned potential took the relaxation's first steps, and DFT finished it. No distortion of lower symmetry was looked for, except any that an order of spins or orbitals brings, so the crystal may be unstable against one.", "The values with spin–orbit coupling rest on a further run, with no atom moved and the spins started along c. All the others leave it out.", "The hull is built from a list of measured and predicted phases of these elements, in the same method. Most of those were relaxed by a learned potential and then loosely by DFT, which in a few left the potential's cell as it was.", "The energies of the metals with a U, and of O₂, F₂ and Cl₂, each have a shift that is fitted to measured formation enthalpies.", "A label such as Ni1 counts that element's sites, in the structure's order.", "The formation energy is relative to Ni's fitted energy, Mn's fitted energy, W's fitted energy, black P (measured enthalpies usually start from red P or else from white P, which lies higher) and O₂'s fitted energy.", "The formation energy isn't corrected for spin–orbit coupling.", "In our tests on oxides, the gap in r²SCAN with a U missed measured ones by 0.5 eV on average, and was about as often too wide as too narrow.", "r²SCAN+U can choose the wrong magnetic order, or give one to a crystal that really has none.", "With a U, an order of the d orbitals can distort a crystal far more than it really does."], "caution": "Some of these results are doubtful; see the notes after them.", "structure": {"cell": {"a": 8.397, "b": 8.408, "c": 8.567, "alpha": 61.15, "beta": 61.31, "gamma": 61.51}, "sites": [["Ni", "1a", 0, 0, 0], ["Ni", "1a", 0.4965, 0.509, 0.5091], ["Mn", "1a", 0.1368, 0.1466, 0.1424], ["Mn", "1a", 0.6486, 0.644, 0.6436], ["Mn", "1a", 0.856, 0.8568, 0.855], ["W", "1a", 0.3558, 0.3542, 0.3562], ["P", "1a", 0.0473, 0.7578, 0.4511], ["P", "1a", 0.2498, 0.5464, 0.9512], ["P", "1a", 0.4508, 0.0374, 0.7523], ["P", "1a", 0.5387, 0.9504, 0.2456], ["P", "1a", 0.7571, 0.45, 0.0489], ["P", "1a", 0.9405, 0.2531, 0.5522], ["O", "1a", 0.0372, 0.8039, 0.6034], ["O", "1a", 0.0622, 0.9138, 0.2549], ["O", "1a", 0.1004, 0.7379, 0.9608], ["O", "1a", 0.1098, 0.338, 0.4751], ["O", "1a", 0.182, 0.3885, 0.9949], ["O", "1a", 0.2527, 0.5908, 0.4162], ["O", "1a", 0.2544, 0.0469, 0.9015], ["O", "1a", 0.3335, 0.4756, 0.1157], ["O", "1a", 0.3818, 0.0074, 0.1718], ["O", "1a", 0.4101, 0.5624, 0.759], ["O", "1a", 0.416, 0.2446, 0.5879], ["O", "1a", 0.4672, 0.1128, 0.3355], ["O", "1a", 0.5088, 0.8859, 0.6691], ["O", "1a", 0.5478, 0.7577, 0.4025], ["O", "1a", 0.5925, 0.4102, 0.2522], ["O", "1a", 0.6022, 0.028, 0.8029], ["O", "1a", 0.6842, 0.494, 0.8991], ["O", "1a", 0.7315, 0.9631, 0.1015], ["O", "1a", 0.7479, 0.4209, 0.5681], ["O", "1a", 0.8063, 0.6024, 0.0408], ["O", "1a", 0.8929, 0.6837, 0.4951], ["O", "1a", 0.9161, 0.2512, 0.0632], ["O", "1a", 0.9515, 0.1075, 0.7426], ["O", "1a", 0.9732, 0.188, 0.4025]], "relaxed_in": "r²SCAN+U (U = 2.4 eV on Ni, 1.7 eV on Mn and 3 eV on W)", "before_relaxation": {"source": "a calculated one from the Materials Project", "space_group": "R3", "cell": {"a": 8.713, "c": 20.914}, "sites": [["Ni", "3a", 0, 0, 0], ["Ni", "3a", 0, 0, 0.4935], ["Mn", "3a", 0, 0, 0.138], ["Mn", "3a", 0, 0, 0.3495], ["Mn", "3a", 0, 0, 0.6357], ["W", "3a", 0, 0, 0.8499], ["P", "9b", 0.0079, 0.7092, 0.2418], ["P", "9b", 0.0348, 0.3673, 0.4073], ["O", "9b", 0.0062, 0.8313, 0.9117], ["O", "9b", 0.0171, 0.1917, 0.8009], ["O", "9b", 0.0235, 0.191, 0.4237], ["O", "9b", 0.1272, 0.6703, 0.9701], ["O", "9b", 0.1334, 0.6685, 0.8473], ["O", "9b", 0.1368, 0.4622, 0.3482], ["O", "9b", 0.1668, 0.6784, 0.2332], ["O", "9b", 0.168, 0.4839, 0.735]]}}, "values": {"formation_energy_eV_per_atom": -2.204, "energy_above_hull_meV_per_atom": 73, "band_gap_eV": 0.26, "gap_is_direct": false, "least_direct_gap_eV": 0.3, "density_g_per_cm3": 3.91, "volume_Å3_per_atom": 12.23, "magnetic_order": "ferrimagnetic", "kind_of_order_is_decided_in_this_method": false, "net_moment_μB_per_formula_unit": 9.0, "band_gap_with_spin_orbit_eV": 0.27, "dimensions_of_bonding": 3, "is_polar": true, "nearest_neighbours_Å": {"P–O": 1.49, "W–O": 1.84, "Mn–O": 1.86, "Ni–O": 2.01}, "neighbours": {"Ni1": "6 O at 2.05 to 2.18 Å [NiO₆ octahedron, angles 71 to 104°]", "Ni2": "6 O at 2.01 to 2.37 Å", "Mn1 and Mn2": "6 O at 1.86 to 2.21 Å [MnO₆ octahedron, uneven bonds, angles 76 to 101°]", "Mn3": "6 O at 2.04 to 2.27 Å [MnO₆ octahedron, uneven bonds, angles 75 to 105°]", "W": "6 O at 1.84 to 1.97 Å [WO₆ octahedron, angles 81 to 96°]", "P1, P2, P3, P4, P5 and P6": "4 O at 1.49 to 1.63 Å", "O1, O5, O9, O13, O16, O17, O20, O21 and O24": "1 P at 1.49 to 1.52 Å and 1 Mn at 1.86 to 2.08 Å (P–O–Mn 139 to 155°)", "O2, O7, O10 and O14": "1 P at 1.52 to 1.55 Å, 1 Mn at 1.98 to 2.21 Å and 1 Ni at 2.01 to 2.18 Å", "O3, O18 and O23": "1 P at 1.51 Å, 1 Ni at 2.09 to 2.11 Å and 1 Mn at 2.22 to 2.27 Å", "O4, O8 and O12": "1 P at 1.60 to 1.61 Å and 1 W at 1.84 to 1.87 Å (P–O–W 158°)", "O6, O11 and O15": "1 P at 1.62 to 1.63 Å, 1 W at 1.94 to 1.97 Å (P–O–W 136 to 137°) and 1 Ni at 2.23 to 2.37 Å", "O19 and O22": "1 P at 1.56 Å, 1 Mn at 1.94 to 1.95 Å and 1 Ni at 2.11 to 2.14 Å"}, "shortest_distances_of_other_pairs_Å": {"Ni–Mn": 2.88, "Ni–W": 3.06}, "lowest_mixture_of_other_formulas": [{"formula": "Ni2P2O7", "space_group": "P2_1/c", "share_of_atoms": 0.306, "formation_energy_eV_per_atom": -2.1, "structure_is_from": "the Materials Project"}, {"formula": "MnPO4", "space_group": "P2_1/c", "share_of_atoms": 0.267, "formation_energy_eV_per_atom": -2.34, "structure_is_by_analogy": true}, {"formula": "Mn7(P2O7)4", "space_group": "C222_1", "share_of_atoms": 0.239, "formation_energy_eV_per_atom": -2.424, "structure_is_from": "the Materials Project"}, {"formula": "W2O3(PO4)2", "space_group": "Pnma", "share_of_atoms": 0.167, "formation_energy_eV_per_atom": -2.304, "structure_is_from": "the Materials Project"}, {"formula": "WO3", "space_group": "Pbcn", "share_of_atoms": 0.022, "formation_energy_eV_per_atom": -2.2, "structure_is_from": "the Materials Project"}], "energy_above_that_mixture_meV_per_atom": 73}, "notes_on_the_results": {"notes": ["The lowest orders that were compared lie within 1 meV per magnetic atom of each other, so in this method the crystal would order only below about 10 K, if at all, unless other pairs of spins couple more strongly.", "The crystal's relaxation began in space group R3 with 36 atoms in the primitive cell, and didn't keep that symmetry.", "Through its 6 O, Ni1 shares faces with 2 Mn, and corners with 6 P. Through its 6 O, Ni2 shares faces with 1 Mn and 1 W, and corners with 6 P. Through its 6 O, each Mn shares a face with 1 Ni, and corners with 6 P. Through its 6 O, W shares a face with 1 Ni, and corners with 6 P. Through its 4 O, each P shares corners with 2 Ni, 3 Mn and 1 W.", "No other structure of this formula was found to lie lower.", "The magnetic order is undecided, since the lowest states are too close to rank with confidence.", "Occupations of the d shells' natural orbitals, out of 1 for each spin, with U = 1.7 eV on Mn and 2.4 eV on Ni and 3 eV on W: Ni2, majority 1.00 × 5 and minority 1.00 × 3, 0.11, 0.10; Ni1, majority 1.00 × 4, 0.99 and minority 1.00 × 3, 0.11, 0.10; Mn2, majority 1.00, 0.99 × 2, 0.98, 0.41 and minority 0.21, 0.14, 0.08, 0.07, 0.06; Mn3, majority 1.00 × 3, 0.98 × 2 and minority 0.08 × 2, 0.03 × 2, 0.02. Other sites are left out.", "The electrons with a U may settle in several states, and this is the lowest that a search found in this cell. The orbitals with a U have less symmetry than the starting structure, and the atoms were free to follow.", "The band gap is indirect, from the zone-boundary point k = (0, 0, 0.5) to a point near k = (0.55, 0.37, −0.08). Both edges of the gap belong to the majority spin. The least direct gap within one spin lies at a point near k = (0.57, 0.37, −0.05). Here k is in the reciprocal axes of the conventional cell.", "Spin–orbit coupling changes the gap by at most a third, and on average narrows the direct gaps by under a third of the least one, so the bands are taken not to be inverted by it. Its band edges weren't searched for again with spin–orbit coupling, so its gap with that may be too wide."]}, "run_times": {"relaxation_and_ground_state": ["The learned potential PET-OMat, first guess at the structure, which DFT may not use (36 atoms): 15 s on 4 vCPUs (AMD EPYC).", "r²SCAN+U single point, 59 runs (spin-polarised): from 18 s (36 atoms, 3×3×3 k-mesh) to 5.0 min (72 atoms, 72 k-points) on 16 vCPUs, summing to 71 min.", "r²SCAN+U search for the lowest filling of the orbitals, 3 runs (36 atoms, spin-polarised, light settings): from 69 s (8 k-points) to 35 min (9 k-points) on 4 vCPUs (AMD EPYC), summing to 40 min.", "r²SCAN+U relaxation, 6 runs (36 atoms, spin-polarised): from 2.3 min (5×5×5 k-mesh, 2 steps) to 9.4 min (98 k-points, 22 steps) on 16 vCPUs (AMD EPYC), summing to 29 min.", "r²SCAN+U single point with band energies, 3 runs (36 atoms, spin-polarised): from 38 s (3×3×3 k-mesh, bands at 21 k-points) to 6.5 min (144 k-points, bands at 229 k-points) on 16 vCPUs, summing to 10 min.", "r²SCAN+U+SOC single point with band energies (36 atoms, 3×3×3 k-mesh, bands at 21 k-points): 1.7 min on 16 vCPUs (AMD EPYC).", "Together these used 33 vCPU-hours."]}}